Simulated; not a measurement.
{"formula": "Sc4SiTe2S", "space_group": "P2/m", "property": "relaxed structure and formation energy", "method": {"name": "r²SCAN", "program": "dft", "known_error": "On compounds other than oxides and halides in our tests, it missed measured formation enthalpies by 0.06 eV per atom and volumes by 1.6% on average. Its competing phases and elements may have used any of our builds. Put on one zero, their energies agreed within 0.13 meV per atom in nine of ten, but about one magnetic run in fifty ended in another state."}, "notes": ["A learned potential took the relaxation's first steps, and DFT finished it. No distortion of lower symmetry was looked for, except any that an order of spins or orbitals brings, so the crystal may be unstable against one.", "The values with spin–orbit coupling rest on a further run, with no atom moved. All the others leave it out.", "The hull is built from a list of measured and predicted phases of these elements, in the same method. Most of those were relaxed by a learned potential and then loosely by DFT, which in a few left the potential's cell as it was.", "In our tests the cohesive energies of 22 transition metals missed by 0.4 eV per atom on average, and a compound carries its elements' errors in proportion.", "The states at the Fermi level are averaged over about 0.1 eV.", "A label such as Sc1 counts that element's sites, in the structure's order.", "The formation energy is relative to hcp Sc (ferromagnetic in r²SCAN, unlike the real metal; the moments lower that metal by about 40 meV per Sc atom), diamond Si, trigonal Te and orthorhombic S₈.", "Our list of phases has no other structure of this formula, so none was compared."], "structure": {"cell": {"a": 6.808, "b": 3.929, "c": 7.02, "beta": 108.88}, "sites": [["Sc", "2m", 0.2613, 0, 0.7926], ["Sc", "2n", 0.2348, 0.5, 0.2122], ["Si", "1a", 0, 0, 0], ["Te", "1f", 0, 0.5, 0.5], ["Te", "1g", 0.5, 0, 0.5], ["S", "1e", 0.5, 0.5, 0]], "relaxed_in": "r²SCAN", "before_relaxation": {"source": "a calculated one from the Alexandria database", "space_group": "P2/m", "cell": {"a": 6.793, "b": 3.928, "c": 7.043, "beta": 108.87}, "sites": [["Sc", "2m", 0.2624, 0, 0.7933], ["Sc", "2n", 0.2357, 0.5, 0.2116], ["Si", "1a", 0, 0, 0], ["Te", "1f", 0, 0.5, 0.5], ["Te", "1g", 0.5, 0, 0.5], ["S", "1e", 0.5, 0.5, 0]]}}, "values": {"formation_energy_eV_per_atom": -1.418, "energy_above_hull_meV_per_atom": 20, "cohesive_energy_eV_per_atom": 4.95, "band_gap_eV": 0.0, "states_at_fermi_level_per_eV_per_atom": 0.43, "unenhanced_sommerfeld_coefficient_mJ_per_K2_per_mol_of_atoms": 1.02, "density_g_per_cm3": 4.63, "volume_Å3_per_atom": 22.21, "magnetic_order": "none", "formation_energy_with_spin_orbit_eV_per_atom": -1.414, "band_gap_with_spin_orbit_eV": 0.0, "states_at_fermi_level_with_spin_orbit_per_eV_per_atom": 0.43, "dimensions_of_bonding": 3, "is_polar": false, "nearest_neighbours_Å": {"Sc–Si": 2.64, "Sc–S": 2.66, "Sc–Te": 2.95}, "neighbours": {"Sc1": "1 Si at 2.64 Å, 2 S at 2.66 Å, 3 Te (2 at 2.98 and 1 at 3.00 Å) and 3 Sc at 3.59 Å", "Sc2": "2 Si at 2.66 Å, 1 S at 2.69 Å, 3 Te (1 at 2.95 and 2 at 2.97 Å) and 3 Sc (2 at 3.59 and 1 at 3.60 Å)", "Si": "6 Sc (2 at 2.64 and 4 at 2.66 Å) [octahedron, angles 85 to 95°]", "Te1": "6 Sc (2 at 2.95 and 4 at 2.98 Å)", "Te2": "6 Sc (4 at 2.97 and 2 at 3.00 Å)", "S": "6 Sc (4 at 2.66 and 2 at 2.69 Å)"}, "shortest_distances_of_other_pairs_Å": {"Si–Si": 3.93}, "lowest_mixture_of_other_formulas": [{"formula": "Sc2TeS", "space_group": "P6_3/mmc", "share_of_atoms": 0.5, "formation_energy_eV_per_atom": -1.759, "structure_is_by_analogy": true}, {"formula": "Sc5Te6", "space_group": "P-3m1", "share_of_atoms": 0.229, "formation_energy_eV_per_atom": -1.433, "structure_is_by_analogy": true}, {"formula": "ScSi", "space_group": "Cmcm", "share_of_atoms": 0.188, "formation_energy_eV_per_atom": -0.87, "structure_is_from": "the Materials Project"}, {"formula": "Sc5Si3", "space_group": "P6_3/mcm", "share_of_atoms": 0.083, "formation_energy_eV_per_atom": -0.81, "structure_is_from": "the Materials Project"}], "energy_above_that_mixture_meV_per_atom": 20}, "notes_on_the_results": {"notes": ["Through its 3 Te and 2 S, Sc1 shares edges with 8 Sc, and corners with 9 Sc (Sc–S/Te–Sc 82 to 180°). Through its 3 Te and 1 S, Sc2 shares edges with 5 Sc, and corners with 10 Sc (Sc–S/Te–Sc 82 to 180°). That count leaves out Si.", "No lower state came from starting with parallel or opposed spins."]}, "run_times": {"relaxation_and_ground_state": ["The learned potential PET-MAD, first guess at the structure, which DFT may not use (8 atoms): 10 s on 4 vCPUs (AMD EPYC).", "r²SCAN single point, 9 runs (8 atoms): from 9 s (200 k-points, light settings) to 25 s (200 k-points, spin-polarised, light settings) on 4 vCPUs (AMD EPYC), summing to 2.2 min.", "r²SCAN single point, 5 runs: from 6 s (8 atoms, 490 k-points) to 14 s (16 atoms, 100 k-points, spin-polarised, light settings) on 16 vCPUs (AMD EPYC), summing to 57 s.", "r²SCAN relaxation (8 atoms, 240 k-points, 5 steps): 12 s on 16 vCPUs (AMD EPYC).", "r²SCAN single point with band energies (8 atoms, 250 k-points, bands at 354 k-points): 16 s on 16 vCPUs (AMD EPYC).", "r²SCAN single point with density of states (8 atoms, 96 k-points, 768-point k-mesh for the density of states): 11 s on 16 vCPUs (AMD EPYC).", "r²SCAN+SOC single point with density of states (8 atoms, 96 k-points, 768-point k-mesh for the density of states): 36 s on 16 vCPUs (AMD EPYC).", "Together these used 45 vCPU-minutes."]}}